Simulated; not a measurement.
{"formula": "CoNi9Cu2", "space_group": "P4/mmm", "property": "relaxed structure and formation energy", "method": {"name": "r²SCAN", "program": "dft", "known_error": "On magnetic metals in our tests, it missed measured formation enthalpies by 0.08 eV per atom and volumes by 2% on average. Its competing phases and elements may have used any of our builds. Put on one zero, their energies agreed within 0.13 meV per atom in nine of ten, but about one magnetic run in fifty ended in another state."}, "notes": ["A learned potential took the relaxation's first steps, and DFT finished it. No distortion of lower symmetry was looked for, except any that an order of spins or orbitals brings, so the crystal may be unstable against one.", "The hull is built from a list of measured and predicted phases of these elements, in the same method. Most of those were relaxed by a learned potential and then loosely by DFT, which in a few left the potential's cell as it was.", "In our tests the cohesive energies of 22 transition metals missed by 0.4 eV per atom on average, and a compound carries its elements' errors in proportion.", "The states at the Fermi level are averaged over about 0.1 eV.", "A label such as Ni1 counts that element's sites, in the structure's order.", "The formation energy is relative to ferromagnetic fcc Co (lower in r²SCAN than its usual form), ferromagnetic fcc Ni and fcc Cu.", "Our list of phases has no other structure of this formula, so none was compared.", "r²SCAN puts the magnetic metals Cr, Fe and Co too low in energy beside many of their compounds, so one that has been made can seem unstable, most of all where that element is among its competing phases. In our tests, the formation energies of CoSb, Co₂P, Zr₂Co, HfCo₂, FeGe, FeSi and Cr₃Si lay about 0.1 to 0.2 eV per atom above measured ones, but those of Pt's alloys with Cr or Fe (CrPt₃, FePt, FePt₃ and Fe₃Pt) lay about as far below.", "r²SCAN can give a metal moments that are too large, or that the real one lacks, and can choose the wrong order."], "structure": {"cell": {"a": 3.495, "c": 10.469}, "sites": [["Co", "1a", 0, 0, 0], ["Ni", "1c", 0.5, 0.5, 0], ["Ni", "2e", 0, 0.5, 0.5], ["Ni", "2h", 0.5, 0.5, 0.3325], ["Ni", "4i", 0, 0.5, 0.1638], ["Cu", "2g", 0, 0, 0.3332]], "relaxed_in": "r²SCAN", "before_relaxation": {"source": "a calculated one from the Alexandria database", "space_group": "P4/mmm", "cell": {"a": 3.536, "c": 10.594}, "sites": [["Co", "1a", 0, 0, 0], ["Ni", "1c", 0.5, 0.5, 0], ["Ni", "2e", 0, 0.5, 0.5], ["Ni", "2h", 0.5, 0.5, 0.3324], ["Ni", "4i", 0, 0.5, 0.1635], ["Cu", "2g", 0, 0, 0.3327]]}}, "values": {"formation_energy_eV_per_atom": 0.033, "energy_above_hull_meV_per_atom": 38, "cohesive_energy_eV_per_atom": 4.5, "band_gap_eV": 0.0, "states_at_fermi_level_per_eV_per_atom": 0.87, "unenhanced_sommerfeld_coefficient_mJ_per_K2_per_mol_of_atoms": 2.06, "density_g_per_cm3": 9.28, "volume_Å3_per_atom": 10.65, "magnetic_order": "ferromagnetic", "kind_of_order_is_decided_in_this_method": true, "net_moment_μB_per_formula_unit": 7.82, "dimensions_of_bonding": 3, "is_polar": false, "nearest_neighbours_Å": {"Co–Ni": 2.45, "Ni–Ni": 2.45, "Ni–Cu": 2.47}, "neighbours": {"Co": "12 Ni (8 at 2.45 and 4 at 2.47 Å) [cuboctahedron]", "Ni1": "8 Ni at 2.45 Å and 4 Co at 2.47 Å [cuboctahedron]", "Ni2": "4 Cu at 2.47 Å and 8 Ni (4 at 2.47 and 4 at 2.48 Å) [cuboctahedron]", "Ni3": "4 Cu at 2.47 Å and 8 Ni at 2.48 Å [cuboctahedron]", "Ni4": "2 Co at 2.45 Å, 8 Ni (2 at 2.45, 4 at 2.47 and 2 at 2.48 Å) and 2 Cu at 2.49 Å [cuboctahedron]", "Cu": "12 Ni (8 at 2.47 and 4 at 2.49 Å) [cuboctahedron]"}, "shortest_distances_of_other_pairs_Å": {"Co–Cu": 3.49, "Cu–Cu": 3.49, "Co–Co": 3.49}, "lowest_mixture_of_other_formulas": [{"formula": "CoNi8", "space_group": "I4/mmm", "share_of_atoms": 0.75, "formation_energy_eV_per_atom": -0.007, "structure_is_from": "Alexandria"}, {"formula": "Cu", "share_of_atoms": 0.167}, {"formula": "Ni", "share_of_atoms": 0.083}], "energy_above_that_mixture_meV_per_atom": 38}, "notes_on_the_results": {"notes": ["The relaxed crystal is itself among the listed phases, one from Alexandria."]}, "run_times": {"relaxation_and_ground_state": ["The learned potential PET-OMat, first guess at the structure, which DFT may not use (12 atoms): 14 s on 4 vCPUs (Intel Xeon).", "r²SCAN single point, 8 runs (12 atoms): from 19 s (100 k-points, spin-polarised) to 49 s (392 k-points, spin-polarised, light settings) on 4 vCPUs (Intel Xeon), summing to 4.8 min.", "r²SCAN single point, 6 runs (spin-polarised): from 11 s (12 atoms, 726 k-points) to 63 s (48 atoms, 96 k-points, light settings) on 16 vCPUs, summing to 4.4 min.", "r²SCAN relaxation, 2 runs (spin-polarised): 19 s (12 atoms, 288 k-points, 5 steps) and 66 s (24 atoms, 144 k-points, 7 steps) on 16 vCPUs (AMD EPYC).", "r²SCAN single point, 5 runs (24 atoms, spin-polarised, light settings): from 1.8 min (192 k-points) to 11 min (200 k-points) on 16 vCPUs, summing to 27 min.", "r²SCAN single point with band energies (12 atoms, 726 k-points, bands at 164 k-points, spin-polarised): 51 s on 16 vCPUs (Intel Xeon).", "Together these used 9.3 vCPU-hours."]}}